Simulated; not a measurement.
{"formula": "CsNaThTe3", "space_group": "P2_1/m", "property": "electric field gradients and quadrupole couplings", "method": {"name": "r²SCAN+rVV10", "program": "dft", "known_error": "In our tests on 74 crystals, 83 quadrupole couplings of various elements lay typically 10% from the measured ones, and within 25% four times in five, though small ones can be far off."}, "notes": ["The gradients are for atoms at rest. Vzz is the tensor's principal value of largest size. A coupling is the size of eQVzz/h, for the isotope's tabulated quadrupole moment Q (Stone, IAEA, INDC(NDS)-0833, 2021). A site's number counts its element's sites in the structure's order.", "Spin–orbit coupling is left out, which can move the gradients at and beside Th and Te. In our tests it moved some heavy elements' by next to nothing, and Bi's in Bi₂Se₃ by over half.", "We haven't compared a gradient at Th with measurement, so the known error doesn't cover it.", "The remaining notes are on the crystal's structure and ground state.", "The gap in r²SCAN+rVV10 is typically 20 to 30% too narrow, by our tests.", "With spin–orbit coupling a gap in r²SCAN+rVV10 is usually too narrow, so it needn't be nearer the real one than the gap without."], "caution": "Some of these results are doubtful; see the notes after them.", "values": {"sites": {"Cs": {"Vzz_1e21_V_per_m2": -3.05, "asymmetry": 0.18, "isotope": "133Cs", "quadrupole_coupling_size_MHz": 0.253, "highest_NQR_line_MHz": 0.054}, "Na": {"Vzz_1e21_V_per_m2": 0.22, "asymmetry": 0.21, "Vzz_axis": "at 68° to its shortest bond (to Te)", "isotope": "23Na", "quadrupole_coupling_size_MHz": 0.547, "highest_NQR_line_MHz": 0.276}, "Th": {"Vzz_1e21_V_per_m2": 11.3, "asymmetry": 0.72, "isotope": "229Th", "quadrupole_coupling_size_MHz": 850, "highest_NQR_line_MHz": 236}, "Te1": {"Vzz_1e21_V_per_m2": -2.23, "asymmetry": 0.56}, "Te2": {"Vzz_1e21_V_per_m2": 3.53, "asymmetry": 0.85}, "Te3": {"Vzz_1e21_V_per_m2": 6.93, "asymmetry": 0.26}}}, "structure": {"cell": {"a": 9.899, "b": 4.723, "c": 10.994, "beta": 107.08}, "sites": [["Cs", "2e", 0.2256, 0.25, 0.2663], ["Na", "2e", 0.0718, 0.25, 0.6002], ["Th", "2e", 0.6828, 0.25, 0.1489], ["Te", "2e", 0.1195, 0.25, 0.8843], ["Te", "2e", 0.534, 0.25, 0.8507], ["Te", "2e", 0.7583, 0.25, 0.4399]], "relaxed_in": "r²SCAN+rVV10", "starting_structure": "a calculated one from the Alexandria database"}, "ground_state": {"method": "r²SCAN+rVV10", "program": "dft", "energy_above_hull_meV_per_atom": 56, "magnetic_order": "none"}, "notes_on_the_results": {"notes": ["Where the asymmetry is near 1, Vzz's sign and axis say little."]}, "run_times": {"this_property": ["r²SCAN+rVV10 single point with electric field gradients (12 atoms, 80 k-points): 15 s on 16 vCPUs (Intel Xeon)."]}}